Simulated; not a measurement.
{"formula": "Y4Pd2O", "space_group": "P2_1/m", "property": "plasma frequency and Fermi velocity", "method": {"name": "r²SCAN", "program": "The DFT code and BoltzTraP2 26.3.1", "known_error": "In our tests on 28 metals, its plasma frequencies missed the measured ones by 13% in the median and were mostly too high, most of all in the magnets Fe and FeSn, at 1.7 and 2.6 times the measured."}, "notes": ["BoltzTraP2 interpolated the bands from 10538 irreducible k-points. The sums over the Fermi surface are at 300 K, without spin–orbit coupling. The plasma frequency is Drude's, unscreened. All electrons are taken to have one mean free path λ, which isn't calculated. Correlations that make electrons heavier are left out."], "values": {"plasma_frequency_eV": 2.1, "rms_fermi_velocity_1e5_m_per_s": 2.33, "resistivity_times_mean_free_path_1e-16_ohm_m2": 28.4, "lowest_plasma_frequency_eV": 1.69, "highest_plasma_frequency_eV": 2.36, "resistivity_times_mean_free_path_along_best_axis_1e-16_ohm_m2": 22.5, "resistivity_times_mean_free_path_along_worst_axis_1e-16_ohm_m2": 37.3}, "structure": {"cell": {"a": 6.595, "b": 6.946, "c": 7.522, "beta": 106.21}, "sites": [["Y", "2e", 0.059, 0.25, 0.3797], ["Y", "2e", 0.0761, 0.25, 0.9022], ["Y", "4f", 0.4927, 0.0087, 0.2514], ["Pd", "2e", 0.7208, 0.25, 0.0456], ["Pd", "2e", 0.736, 0.25, 0.5663], ["O", "2e", 0.2653, 0.25, 0.1938]], "relaxed_in": "r²SCAN", "starting_structure": "a calculated one from the Alexandria database"}, "ground_state": {"method": "r²SCAN", "program": "dft", "energy_above_hull_meV_per_atom": 55, "magnetic_order": "none"}, "notes_on_the_results": {"notes": ["The plasma frequency is 2.36 eV along b, 2.20 at 11° from c and 1.69 at 11° from the normal to the bc plane, with a root mean square of 2.10. On their own k-mesh, these sums have 0.73 states per eV and atom at the Fermi level.", "The resistivity times λ is 22.5 × 10⁻¹⁶ Ω m² along b, 29.2 at 18° from c and 37.3 at 18° from the normal to the bc plane, with a harmonic mean of 28.4."]}, "run_times": {"this_property": ["r²SCAN single point with band energies, 24 runs (14 atoms, 150 k-points): from 13 s (bands at 77 k-points) to 74 s (bands at 1,053 k-points) on 16 vCPUs (AMD EPYC), summing to 18 min.", "BoltzTraP2, band interpolation and Boltzmann transport, 4 runs (14 atoms, 10 bands): from 3 s (77 irreducible k-points) to 10 s (1,352 irreducible k-points) on 4 vCPUs (AMD EPYC), summing to 21 s.", "BoltzTraP2, band interpolation and Boltzmann transport, 2 runs (14 atoms, 10 bands): 35 s (3,782 irreducible k-points) and 5.2 min (10,538 irreducible k-points) on 32 vCPUs.", "Together these used 7.9 vCPU-hours."]}}